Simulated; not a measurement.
{"molecule": "PdI", "what": "The cross section and rate for the ionisation of palladium monoiodide by electrons, with its polarisability, in the gas", "formula": "IPd", "about": "Each species is calculated as one molecule in vacuum, in its lowest form found. Molecules are chosen to fill series, and some have never been made.", "series": ["The ions of MI, in the gas", "The ions of PdX, in the gas"], "method": {"structure": "The lowest form found of the neutral, a doublet, from starts that the learned potential OrbMol-v2 proposed. It was relaxed in ωB97X-D3(BJ), in PySCF.", "cross_section": "The binary-encounter-Bethe (BEB) model of Kim and Rudd (Phys. Rev. A 50, 3954), a formula with no fitted constant, on the binding and kinetic energies of Hartree–Fock orbitals from PySCF 2.15.1. Those are in def2-TZVP. The level with the largest share (92%) of the orbital that ωB97X-D3(BJ)'s ion lacks is moved to ωB97M-V's vertical ionisation energy, as is any that lies above that, and the others keep Hartree–Fock's energies, which are often too deep. The rates depend strongly on those levels, so they're rougher than the peak. It's the total over all the ions that a collision gives, but leaves out excitation followed by autoionisation. Orbitals of like energies are listed together. Atoms beyond Ne have that basis uncontracted, and SBKJC core potentials, after Huo and Kim (Chem. Phys. Lett. 319, 576). Ionisation from those cores is left out.", "on_G₀W₀'s_levels": "The same sum, on ωB97X-D3(BJ)'s orbitals in that basis, with their binding energies from PySCF's G₀W₀ (density-fitted, by analytic continuation), and with no level moved. Each estimates a band of the photoelectron spectrum, without spin–orbit coupling, though beyond about 20 eV a real band often breaks up into satellites. Levels that DFT puts deeper than 40 eV only keep DFT's energies, and are marked so. A level's make-up is Löwdin's, in the free atoms' orbitals. Each spin has levels of its own, which only roughly stand for the ion's multiplets.", "dipole_and_polarisability": "ωB97M-V without its VV10 term, in PySCF, with all electrons in x2c-TZVPPall and diffuse functions. The polarisability is the electronic part alone, from the dipole in small static fields."}, "checks_against_measurements": ["On 1 measured peak cross section of a transition metal's compound, BEB on Hartree–Fock's levels is off by 0.30 Å² (2.0%), but that is too few to judge. BEB on G₀W₀'s levels is off by 9.7%.", "The rates, and the cross sections away from the peak, aren't checked.", "On 23 measured first photoelectron bands of transition metals' compounds (mostly closed shells), G₀W₀ is off by a mean of 0.25 eV (2.6%) and at most 0.7 eV, which passes the limit of 5% that was set beforehand. Their deeper levels aren't checked.", "On 16 measured polarisabilities (of hydrides, halides, three metallocenes and OsO4), ωB97M-V is off by a mean of 0.31 Å³ (3.6%), which passes the limit of 6% that was set beforehand, as do its trends. It had no case like this one, so this counts as unchecked."], "vertical_ionisation_energy_eV": {"ωB97M-V": 8.66, "PBE0-D3(BJ)": 8.68, "r²SCAN-D4": 8.62, "B2GP-PLYP-D3(BJ)": 8.69, "CCSD(T)": 8.68}, "Hartree–Fock_orbitals_[binding_eV,kinetic_eV,electrons]": [[8.8, 16.2, 4, "moved to the ionisation energy"], [9.6, 19.0, 1], [10.5, 18.5, 1], [12.6, 82.9, 2], [13.6, 83.5, 2], [13.9, 79.6, 2], [14.4, 80.8, 2], [15.5, 77.9, 1], [22.7, 10.8, 1], [22.8, 11.9, 1], [68.9, 70.4, 3], [70.5, 70.2, 2], [72.2, 70.6, 1], [109.3, 44.6, 2]], "BEB_cross_section_Å²": {"10 eV": 0.775, "12 eV": 2.15, "15 eV": 4.09, "20 eV": 6.74, "30 eV": 9.65, "50 eV": 11.3, "70 eV": 11.3, "100 eV": 10.5, "200 eV": 8.09, "500 eV": 4.71, "1000 eV": 2.85}, "its_peak": {"eV": 58, "Å²": 11.4}, "BEB_rate_coefficient_for_Maxwellian_electrons_m³_per_s": {"kT = 2 eV": {"value": 9.8e-16, "with_the_methods'_highest_and_lowest_ionisation_energies": [9.6e-16, 1e-15]}, "kT = 3 eV": {"value": 5.8e-15, "with_the_methods'_highest_and_lowest_ionisation_energies": [5.7e-15, 5.9e-15]}, "kT = 5 eV": {"value": 2.8e-14, "with_the_methods'_highest_and_lowest_ionisation_energies": [2.7e-14, 2.8e-14]}, "kT = 10 eV": {"value": 1.1e-13, "with_the_methods'_highest_and_lowest_ionisation_energies": [1.1e-13, 1.1e-13]}}, "on_G₀W₀'s_levels": {"G₀W₀_levels_[binding_eV,kinetic_eV,electrons,make-up]": [[8.8, 23.6, 4, "88% I 5p"], [9.5, 30.0, 1, "68% I 5p, 20% Pd 4d"], [10.2, 81.4, 2, "100% Pd 4d"], [10.7, 30.0, 1, "65% I 5p, 27% Pd 4d"], [10.8, 81.5, 2, "100% Pd 4d"], [11.2, 70.1, 2, "88% Pd 4d"], [11.5, 71.6, 2, "89% Pd 4d"], [12.3, 64.7, 1, "76% Pd 4d, 21% I 5p"], [20.0, 11.4, 2, "92% I 5s"], [60.5, 70.7, 5, "100% Pd 4p", "DFT's"], [61.8, 70.9, 1, "100% Pd 4p", "DFT's"], [95.9, 45.3, 2, "100% Pd 4s", "DFT's"]], "BEB_cross_section_Å²": {"10 eV": 0.572, "12 eV": 1.93, "15 eV": 4.19, "20 eV": 6.98, "30 eV": 10.3, "50 eV": 12.3, "70 eV": 12.4, "100 eV": 11.8, "200 eV": 9.15, "500 eV": 5.35, "1000 eV": 3.24}, "its_peak": {"eV": 62, "Å²": 12.4}, "BEB_rate_coefficient_for_Maxwellian_electrons_m³_per_s": {"kT = 2 eV": 8.9e-16, "kT = 3 eV": 5.6e-15, "kT = 5 eV": 2.8e-14, "kT = 10 eV": 1.1e-13}, "agreement": "Its first level, at 8.72 eV, is 2% below ωB97M-V's vertical ionisation energy without its spin–orbit shift. Its peak is 9% above that on Hartree–Fock's levels, and its rate at kT = 3 eV is 3% below theirs."}, "in_ωB97M-V": {"dipole_moment_D": 4.72, "mean_polarisability_Å³": 9.87}, "atoms_in_ωB97X-D3(BJ)_Å": "Pd 0.000 0.000 0.000; I -2.102 0.572 1.258", "notes_on_the_results": {"doubts": ["The spin–orbit shift, which is only rough for a transition metal's ions, is 0.19 eV for the vertical ionisation energy."]}, "run_times": ["ωB97X-D3(BJ) relaxations of a neutral species, with its vibrations, and its single points in four functionals and with spin–orbit coupling, and its ions at that structure, its Hartree–Fock orbitals and its dipole in small fields, in PySCF (2 atoms): 346 s on 4 vCPUs (AMD EPYC).", "ωB97X-D3(BJ) single points of a neutral and its cation, with the neutral's Hartree–Fock orbitals and G0W0 levels, in PySCF (2 atoms): 24 s on 4 vCPUs (Intel Xeon)."]}